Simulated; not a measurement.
{"formula": "BaSrHfZrO6", "space_group": "P2_1", "property": "Pockels effect", "method": {"name": "r²SCAN perturbation theory for χ⁽²⁾, the Raman tensors, the Born charges and the vibrations at Γ, in a clamped cell at 0 K and at low optical frequency", "program": "The DFT code, with our own scripts for combining those by Veithen, Gonze and Ghosez's formula", "known_error": "The error of these figures isn't known, since our tests against measurement counted no such run."}, "notes": ["A direction in square brackets is a lattice vector's.", "The values leave out spin–orbit coupling.", "The remaining notes are on the crystal's structure and ground state.", "The gap in r²SCAN is typically 20 to 30% too narrow, by our tests."], "caution": "Some of these results are doubtful; see the notes after them.", "values": {"largest_r_pm_per_V": null, "largest_n3r_pm_per_V": null, "largest_n3r_over_the_permittivity_along_the_field_pm_per_V": null}, "structure": {"cell": {"a": 5.881, "b": 5.869, "c": 8.274, "beta": 90.02}, "sites": [["Ba", "2a", 0.2453, 0, 0.0001], ["Sr", "2a", 0.2508, 0.9831, 0.4999], ["Hf", "2a", 0.2495, 0.4947, 0.2545], ["Zr", "2a", 0.2494, 0.4946, 0.7454], ["O", "2a", 0.0105, 0.7582, 0.7702], ["O", "2a", 0.0123, 0.7567, 0.2298], ["O", "2a", 0.186, 0.504, 0.4993], ["O", "2a", 0.293, 0.4949, 0.0012], ["O", "2a", 0.4876, 0.2353, 0.286], ["O", "2a", 0.4898, 0.2335, 0.714]], "relaxed_in": "r²SCAN", "starting_structure": "a calculated one from the Materials Project"}, "ground_state": {"method": "r²SCAN", "program": "dft", "energy_above_hull_meV_per_atom": 12, "magnetic_order": "none"}, "notes_on_the_results": {"notes": ["This run failed a check, so its figures are only in these notes, as calculated, and aren't given as values. The polar vibrations' springs are so weak, above all that of the one at 46 cm⁻¹, that an error of 0.06 eV/Å² in the force constants could change the result by more than a quarter. That vibration's kinetic energy is 76% O and 23% Sr.", "The electrons' response keeps r²SCAN's own gap, which is about 4.2 eV on its k-mesh, though a mesh can miss the band edges. The cell is clamped, as above its acoustic resonances, so the part that a piezoelectric strain adds is left out.", "r in pm/V, with its electrons' and its ions' parts in brackets, and x, y and z along a, b and c: r₄₃ = −1.43 (−0.04, −1.39), r₁₂ = −1.22 (+0.02, −1.23), r₆₁ = −1.19 (+0.02, −1.20), r₂₂ = −1.15 (−0.04, −1.10), r₃₂ = +0.15 (−0.04, +0.19), r₄₁ = +0.06 (0.00, +0.06), and the other independent entries are smaller.", "The largest coefficient for any polarisation of the light and direction of the field is 1.68 pm/V, for light polarised along [110] and a field along [110]. The clamped permittivity along that field is 45.9.", "Of that coefficient, taken as positive, the electrons give 0.00 pm/V and the ions +1.68. The ions' largest parts come from the vibrations at 46 cm⁻¹ (+0.76 pm/V, with its kinetic energy 76% on O and 23% on Sr) and 36 cm⁻¹ (+0.46 pm/V, with 52% on O, 34% on Sr and 13% on Ba). An assumed error of 0.06 eV/Å² in the force constants could change the largest r by about 0.53 pm/V.", "The electrons' refractive index n at low frequency is 2.067 for light polarised at θ = 1° from z and φ = 0° from x; 2.068 along b; 2.080 at θ = 89° from z and φ = 180° from x (x lies along a, and z is normal to a and b). A field E changes the refractive index n by −n³rE/2.", "The product n³r reaches 15.0 pm/V, for about the same light and field as r.", "The ratio of n³r to the clamped permittivity along the field reaches 0.38 pm/V, for light polarised along [110] and a field at θ = 89° from z and φ = 20° from x. There n is 2.074, the clamped permittivity is 36.2, and r is 1.52 pm/V, of which the electrons give −0.01 pm/V and the ions +1.53. The ions' largest parts come from the vibrations at 46 cm⁻¹ (+1.01 pm/V, with its kinetic energy 76% on O and 23% on Sr) and 113 cm⁻¹ (+0.27 pm/V, with 52% on Ba and 38% on Sr). An assumed error of 0.06 eV/Å² in the force constants could change the r in the largest n³r over the permittivity by about 0.51 pm/V.", "The remaining notes are on the crystal's structure and ground state.", "An estimate puts this formula's other structure higher. It rests on a stored DFT result in the DFT code's r²SCAN+rVV10, shifted by a fit to the scale of the DFT code's r²SCAN. Only the shift depends on a structure that a learned potential relaxed."]}, "run_times": {"this_property": ["r²SCAN DFPT Raman tensors and χ⁽²⁾ with their ground state (20 atoms, 18 k-points, 48-point k-mesh for the density and further k-points of its own for the field's response): 1.8 min on 16 vCPUs (AMD EPYC).", "r²SCAN DFPT Γ-point phonons, permittivity and Born charges with their ground state (20 atoms, 36 k-points, further k-points of its own for the field's response): 60 s on 16 vCPUs (AMD EPYC).", "Together these used 45 vCPU-minutes."]}}